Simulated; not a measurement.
{"formula": "Ba3Ru2O9", "space_group": "R-3c", "property": "surface energy and work function", "of": {"face": "(0 1 -1 2)", "termination": "O, with BaO at 0.85 Å beneath it as cut"}, "method": {"name": "r²SCAN on a slab", "program": "dft", "known_error": "In our r²SCAN tests on four faces of Fe and Ni, work functions were 0.25 to 1.0 eV too low, and Fe's mean surface energy matched measurement; other magnets' are untested."}, "notes": ["The slab was started in the crystal's magnetic order, and no other was tried at the face.", "The surface stress is rough: in our test on one face of a metal, it went from 0.8 to 1.9 N/m with the mesh and the thickness.", "The moments are sizes, for each element's outermost atoms, however deep those lie. Each is within a sphere whose radius is about 0.4 of its atom's shortest bond, so a change in that bond at the face changes the value by that alone.", "The cut parts a slightly buckled plane of atoms, and a face that ends in the whole plane can have very different values.", "The cut breaks 27.0 Ba–O (2.89 to 2.97 Å) bonds per nm², for the two new faces together.", "The slab is bare and stoichiometric. A learned potential (PET-OMat) chose its cut and starting positions, from which r²SCAN relaxed it. A reconstruction may have been missed, and no other thickness was tried.", "The remaining notes are on the crystal's structure and ground state.", "Without a U, r²SCAN can turn an insulating oxide or halide with moments into a metal.", "r²SCAN can give a metal moments that are too large, or that the real one lacks, and can choose the wrong order."], "caution": "Some of these results are doubtful; see the notes after them.", "values": {"surface_energy_J_per_m2": 0.39, "work_function_eV": 4.76, "tensile_surface_stress_averaged_over_directions_N_per_m": 1.0, "outer_atoms_move_out_from_slab_middle_A": {"O": -0.06}, "moment_within_spheres_of_topmost_atoms_μB": {"Ru": 0.81}, "their_moment_within_spheres_in_the_crystal_μB": {"Ru": 0.94}}, "structure": {"cell": {"a": 10.013, "c": 13.894}, "sites": [["Ba", "18e", 0.3329, 0, 0.25], ["Ru", "12c", 0, 0, 0.1476], ["O", "18e", 0.853, 0, 0.25], ["O", "36f", 0.0003, 0.1613, 0.4126]], "relaxed_in": "r²SCAN", "starting_structure": "a calculated one from the Alexandria database", "slab": {"atoms": 56, "thickness_A": 10.8, "surface_cell": {"a": 7.41, "b": 10.01, "gamma": 90.0}}}, "ground_state": {"method": "r²SCAN", "program": "dft", "energy_above_hull_meV_per_atom": 0, "magnetic_order": "ferromagnetic"}, "notes_on_the_results": {"notes": ["The atoms of so soft a crystal can stay where the learned potential left them, with forces under the limit, so the outer atoms' moves are unsure.", "The remaining notes are on the crystal's structure and ground state.", "The Ru ions lie on a symmetry axis and, by a rough count from the net moment, may have their d level partly filled. Uniform strains that split it led to no clearly lower state, but no run started from a Jahn–Teller distortion that alternates from ion to ion. So r²SCAN could have missed a gap that needs such a distortion, or an order of the orbitals or charges.", "The ground state leaves out spin–orbit coupling, which is strong on Ru, and can change or remove the moments, and with them the order and any gap."]}, "run_times": {"this_property": ["The learned potential PET-OMat, first guess at the structure, which DFT may not use (28 atoms): 13 s on 4 vCPUs (AMD EPYC).", "The learned potential PET-OMat, screening and relaxations of candidate slabs, 4 runs: from 2.1 min (at most 96 atoms, 1 face) to 6.5 min (at most 168 atoms, 8 faces) on 16 vCPUs, summing to 16 min.", "r²SCAN relaxation in a fixed cell, 3 runs (spin-polarised, cell with vacuum): from 8 s (56 atoms, 25 k-points, 7 steps) to 13 s (84 atoms, 20 k-points, 9 steps) on one H100 GPU, summing to 29 s.", "r²SCAN single point, 2 runs (56 atoms, spin-polarised, cell with vacuum): 8 s (48 k-points) and 10 s (64 k-points) on one H100 GPU.", "r²SCAN single point, 2 runs (28 atoms, 576 k-points, spin-polarised): 5.2 to 5.3 min each on 4 vCPUs (Intel Xeon 6975P-C).", "r²SCAN single point, 2 runs (spin-polarised): 3.4 min (28 atoms, 520 k-points) and 8.0 min (84 atoms, 40 k-points, cell with vacuum) on 16 vCPUs.", "r²SCAN single point with band energies (56 atoms, 48 k-points, bands at 14 k-points, spin-polarised, cell with vacuum): 3.5 min on 16 vCPUs (AMD EPYC).", "Together these used 9.0 vCPU-hours and 46 s of an H100.", "These runs were for 3 cuts of its faces together."]}}